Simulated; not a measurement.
{"formula": "C15H13N3O2S", "space_group": "P-1", "property": "Bader charges", "method": {"name": "r²SCAN+rVV10, with Bader's analysis of the density", "program": "our DFT code", "known_error": "In our tests on over 100 crystals, our DFT code's and VASP's mean charges of an element differed by 0.01 e in the median, and by about 0.3 e at most, in perchlorates, where our DFT code's match a calculation with all the electrons."}, "notes": ["Sites are numbered by element in the order of the structure's list, and are given only where an element's atoms differ by 0.05 e or more.", "A Bader charge is not an oxidation state: in a salt it's usually smaller, and in an alloy it also counts how the atoms share the space.", "Our own script averages the atoms' charges, and gives any maximum of the density on a bond between two like atoms of a non-metal or metalloid to those atoms."], "caution": "The crystal's structure or ground state is in some doubt; see the notes after the results.", "values": {"mean_charges_e": {"C": 0.07, "H": 0.1, "O": -1.38, "N": -0.83, "S": 2.93}, "charges_of_unlike_sites_e": {"C1": -0.03, "C2": -0.19, "C3": 0.0, "C4": -0.02, "C5": -0.03, "C6": 0.98, "C7": 0.44, "C8": -0.01, "C9": 0.0, "C10": 0.02, "C11": -0.01, "C12": -0.03, "C13": 0.0, "C14": -0.03, "C15": -0.02, "H1": 0.07, "H2": 0.51, "H3": 0.08, "H4": 0.09, "H5": 0.03, "H6": 0.06, "H7": 0.05, "H8": 0.08, "H9": 0.06, "H10": 0.07, "H11": 0.05, "H12": 0.07, "H13": 0.04, "N1": -0.55, "N2": -0.62, "N3": -1.34}, "mean_basin_volumes_Å3": {"C": 10.5, "H": 6.5, "O": 19.0, "N": 14.2, "S": 6.2}}, "structure": {"cell": {"a": 6.866, "b": 9.023, "c": 12.09, "alpha": 93.96, "beta": 105.02, "gamma": 110.82}, "sites": [["C", "2i", 0.0146, 0.3143, 0.0451], ["C", "2i", 0.0878, 0.1365, 0.8771], ["C", "2i", 0.1241, 0.9036, 0.1174], ["C", "2i", 0.1595, 0.8151, 0.0314], ["C", "2i", 0.2264, 0.3531, 0.0389], ["C", "2i", 0.2191, 0.3908, 0.6152], ["C", "2i", 0.2492, 0.4836, 0.4527], ["C", "2i", 0.2645, 0.2634, 0.9551], ["C", "2i", 0.2609, 0.5039, 0.341], ["C", "2i", 0.2666, 0.5561, 0.641], ["C", "2i", 0.2842, 0.6158, 0.5377], ["C", "2i", 0.3022, 0.6568, 0.315], ["C", "2i", 0.2961, 0.647, 0.7547], ["C", "2i", 0.324, 0.7695, 0.5081], ["C", "2i", 0.3322, 0.7882, 0.3971], ["H", "2i", 0.0142, 0.615, 0.8896], ["H", "2i", 0.1719, 0.2363, 0.4598], ["H", "2i", 0.2386, 0.4028, 0.2786], ["H", "2i", 0.259, 1.0026, 0.179], ["H", "2i", 0.2667, 0.566, 0.8169], ["H", "2i", 0.1855, 0.7104, 0.7459], ["H", "2i", 0.3127, 0.6779, 0.229], ["H", "2i", 0.3236, 0.8482, 0.0252], ["H", "2i", 0.3622, 0.4525, 0.1002], ["H", "2i", 0.343, 0.8694, 0.5709], ["H", "2i", 0.359, 0.9045, 0.3711], ["H", "2i", 0.4283, 0.2906, 0.9497], ["H", "2i", 0.4619, 0.7394, 0.7898], ["O", "2i", 0.0577, 0.1138, 0.2889], ["O", "2i", 0.3437, 0.0214, 0.8055], ["N", "2i", 0.1492, 0.1451, 0.6572], ["N", "2i", 0.1932, 0.2925, 0.6933], ["N", "2i", 0.2086, 0.3485, 0.5014], ["S", "2i", 0.1332, 0.0326, 0.764]], "relaxed_in": "r²SCAN+rVV10", "starting_structure": "a measured one from the Crystallography Open Database"}, "ground_state": {"method": "r²SCAN+rVV10", "program": "our DFT code", "energy_above_hull_meV_per_atom": 269, "magnetic_order": "none"}, "notes_on_the_results": {"notes": ["The remaining notes are on the crystal's structure and ground state.", "Its volume ends 7% smaller than in the measured structure from which it began. The calculation leaves out thermal and zero-point expansion.", "In our tests on crystals of molecules, so narrow a gap in r²SCAN+rVV10 was typically 25 to 40% narrower than HSE06's, which may itself be too narrow."]}, "run_times": {"this_property": ["Our DFT code, r²SCAN+rVV10 single point with Bader charges (68 atoms, 72 k-points): 35 s on 16 vCPUs (AMD EPYC)."]}}